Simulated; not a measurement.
{"formula": "MnCuAl2", "space_group": "P4/mmm", "property": "optical response and colour of a metal", "method": {"name": "r²SCAN", "program": "dft", "known_error": "In our tests on 21 metals, its reflectance near 633 nm missed the measured one by 4 percentage points in the median, but by 19 to 28 in copper, TiN and AuAl₂, and in an earlier test by 38 in VN."}, "notes": ["The spectrum is that of independent particles, without local fields or spin–orbit coupling. The free electrons' damping isn't calculated, but taken as 0.1 eV. The transitions between bands are smeared by 0.1 eV, and their lifetimes, which would smooth peaks and dips, are left out.", "A reflectance is a flat surface's at normal incidence, and the colour is that of its mirror reflection in daylight. They and ε are means over polarisations. The film is free-standing and has that mean ε, and the sunlight is AM1.5G. The sphere is far smaller than the wavelength, and a value for a range is a mean over photon energy.", "r²SCAN puts the filled d bands of Cu too high, so any transitions from them begin too low, in a true metal by some tenths of an eV. These are the figures of the magnetic order that is given, and can change much with that order. The plasma energy and colour can be far off if the moments are false.", "The lowest plasmon is taken as the first energy at which ε₁ rises through zero with an ε₂ under 2, or under 5 if that zero is sharp. The strongest peak of energy loss can lie far higher. Over 8 eV ε₁ often grazes zero, so the plasmon can be many eV wide, and another zero could have counted. Its energy hasn't been tested against measurement.", "The remaining notes are on the crystal's structure and ground state.", "r²SCAN can give a metal moments that are too large, or that the real one lacks, and can choose the wrong order."], "structure": {"cell": {"a": 3.915, "c": 3.468}, "sites": [["Mn", "1a", 0, 0, 0], ["Cu", "1c", 0.5, 0.5, 0], ["Al", "2e", 0, 0.5, 0.5]], "relaxed_in": "r²SCAN", "starting_structure": "a calculated one from the Alexandria database"}, "values": {"unscreened_plasma_energy_of_free_electrons_eV": 6.21, "least_unscreened_plasma_energy_over_polarisations_eV": 5.81, "polarisation_of_plasmon_and_onset": "along c", "lowest_plasmon_eV": 17.57, "interband_onset_eV": null, "reflectance_percent": {"450 nm": 50, "550 nm": 52, "633 nm": 51, "650 nm": 51}, "permittivity_at_633_nm": {"ε1": 2.2, "ε2": 18}, "interband_ε2": {"0.5 eV": 25, "0.75 eV": 19, "1 eV": 12, "1.25 eV": 9.9, "1.5 eV": 12, "2 eV": 18, "3 eV": 12, "5 eV": 11}, "colour_CIELAB": {"L*": 77, "a*": -2, "b*": 2, "C*": 3}, "sunlight_absorbed_by_an_opaque_piece_percent": 41, "daylight_through_a_10_nm_film_percent": 25, "width_of_hyperbolic_range_eV": 0.0, "absorption_of_a_small_sphere_in_water_um2_per_um3": {"400 to 700 nm": 16, "700 to 1350 nm": 7.9}, "mean_interband_ε2_from_800_to_2500_nm": 14}, "ground_state": {"method": "r²SCAN", "program": "dft", "energy_above_hull_meV_per_atom": 0, "magnetic_order": "ferromagnetic"}, "notes_on_the_results": {"notes": ["The free electrons' plasma energy is 6.21 eV (5.8 across c and 7.0 along c). The plasmon is given for light polarised along c, where the crystal conducts best. That polarisation's ε₁ first rises through zero at 1.54 eV, but with an ε₂ of 16 that is too damped to count as a plasmon. The lowest zero that is sharp, or has little loss, is the plasmon at 17.57 eV.", "Up to 8 eV, the mean ε₂ of the transitions between bands has a local peak of 18 at 2.1 eV. For light polarised along c, the ε₂ of the transitions between bands is already over 1 at 0.3 eV, the lowest energy that is looked at, so no onset is given. A clear window, in which it stays under 1 just above the plasmon, is looked for only where the plasmon lies under 5 eV.", "At 633 nm, by axis, ε is 4.6 + 18i across c and −2.5 + 20i along c. Depending on the polarisation, it reflects 48% across c and 56% along c, a contrast of 8 points.", "Between 0.5 and 5 eV, a small sphere of it in water absorbs with its most prominent peak at 1.40 eV, where its cross-section for each volume is 12 μm² per μm³ and ε is −0.84 + 11i for the polarisation that absorbs most. By 5 eV that cross-section has risen further, to 47. The sphere's plasmon needs ε₁ near −3.5 and a small ε₂.", "From 1.71 eV to 2.38 eV, ε₁ is negative for one polarisation and positive for another, and that is the widest of several such stretches. But to count as hyperbolic it has to be larger in size than ε₂ in both, and no such range is 0.05 eV wide. Within that stretch it comes nearest at 2.12 eV, where ε is 3.4 + 19i across c and −3.1 + 18i along c.", "The remaining notes are on the crystal's structure and ground state.", "The crystal's relaxation began in space group Cmmm with 4 atoms in the primitive cell, and ended within 0.03 Å of the higher symmetry of space group P4/mmm."]}, "run_times": {"this_property": ["r²SCAN single point with independent-particle optics (4 atoms, 3,744 k-points, 1,872-point k-mesh for the optics, 45 bands, k·p interpolation between the k-points, spin-polarised): 2.2 min on 4 vCPUs (Intel Xeon)."]}}